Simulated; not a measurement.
{"step": "SiH2OH* → SiHOH* + H*", "face": "Mo(321)", "about": "Part of a network of reactions for the thermal atomic layer deposition of Mo on itself. The slab was cut from the crystal at rev-vdW-DF2's lattice (a = 3.149 Å), and is 8.2 Å thick, with its lowest 45% of atoms held. It has narrow (110) terraces, between close-packed steps. In rev-vdW-DF2's tests of this slab with Cl, CO and an adatom, a finer k-mesh than the energies' moved an energy of adsorption by up to 0.02 eV (0.9%), a wider cell (where the site was the same) by 0.010 eV (0.5%), and more held layers by 0.007 eV (0.4%), where the percentages are of those energies' mean size.", "method": "Plane-wave PAW DFT in our DFT code. rev-vdW-DF2 made the structures and vibrations, from starts that learned potentials proposed, and r²SCAN+rVV10, optB88-vdW and RPBE are single points on those structures. optB88-vdW is close kin to rev-vdW-DF2, so their agreement shows little, and RPBE has no dispersion, so it binds large fragments too weakly. A star marks what is adsorbed. Each fragment is alone in its cell on a clean face, where a film that grows is crowded and rough. Energies are electronic, with no zero-point energy unless they say so. The slab is Mo66, with its lowest 30 atoms held, in a cell of 1.11 nm² by 25 Å, with a dipole correction. Its k-mesh is 2×2 shifted for structures and 3×3 for energies, which are extrapolated from a Gaussian smearing of 0.2 eV. Each energy had a search for lower electronic states. rev-vdW-DF2's also tested for a magnet, and the other methods have spin only where it found one. Wavenumbers are with the slab held still, so by the reduced mass the stretch of a bond to one of its atoms is too low, by up to about half where that atom is much the lighter. Reactants and products are each at their lowest found, and apart, from runs that aren't among those timed here. Atoms count as bonded within 1.22 times the sum of their covalent radii plus 0.1 Å, and hollows of different stacking aren't told apart.", "search": "The learned potential PET-MAD began 18 scans and 40 guesses with the bonds half made, and refined the lowest, which it also tried at 24 other places. Another learned potential climbed from 32 copies of the lowest tops. DFT tried 2 of the lowest paths, and a lower one may exist. Moves between sites and conformers are taken to be faster than the step. One calculator jumped between all these structures, which is the likely cause of any warning on its trajectory's energy.", "known_errors": ["Against 15 barriers of small molecules on Ru, Rh, Ir and NiAl, derived from measurements (three are those of functionals that match molecular beams, one of them RPBE), the mean absolute error was 0.41 eV (46% of the mean size) in rev-vdW-DF2, 0.50 (55%) in r²SCAN+rVV10, 0.35 (39%) in optB88-vdW and 0.16 (18%) in RPBE. On average rev-vdW-DF2 put the 7 from the gas 0.56 eV (77%) too low, the 5 splittings on the surface 0.29 eV (31%) too low and the 3 recombinations 0.28 eV (22%) too high. In rev-vdW-DF2, 29 differences between them of over 0.2 eV (0.87 on average) were 58% off, and 86% had the right sign. So rev-vdW-DF2 missed our pass mark (0.2 eV and 25%, with differences under 50% off and 85% right in sign). RPBE met it. Trends between faces are barely tested. No measured case had a halogen, a precursor or a large ligand, or was on Mo or a silicide.", "A random 162 steps were searched again on PET-MAD alone, about three times as hard and from another seed. In rev-vdW-DF2 its top was over 0.1 eV lower (about 14% of a typical barrier) in 24, and that much higher in 11. Only 10 of the lower ones were converged saddles that lead to the products, and those were at most 0.5 eV lower.", "As a test of the program alone, VASP made r²SCAN+rVV10 single points on the same structures for 1099 steps of smaller fragments without spin. Its barriers differed from our DFT code's by a mean 0.004 eV (0.6% of their mean size), and by at most 0.03."], "outcome": "The top is a saddle that was converged on DFT's forces, with a negative curvature along its mode. DFT relaxations from its two sides gave the structures before and after it. Those could stop at 0.05 eV/Å, so either may be a shelf and no true minimum.", "top_above_the_reactants_eV": {"rev-vdW-DF2": 0.07, "r²SCAN+rVV10": 0.07, "optB88-vdW": 0.09, "RPBE": 0.06, "range": "0.03 eV, of values near zero (0.02 eV without RPBE)"}, "reaction_energy_eV": {"rev-vdW-DF2": -0.4, "r²SCAN+rVV10": -0.44, "optB88-vdW": -0.4, "RPBE": -0.45, "range": "0.05 eV, 12% of their mean size (0.04 eV without RPBE)", "signs": "agree"}, "rates": {"about": "By transition-state theory, at kT/h over the highest in free energy of the top and the two sides, with no tunnelling, diffusion or count of equivalent paths. Where two fragments meet, a constant is per site, and is to be multiplied by both coverages. The adsorbate's atoms vibrate harmonically on a rigid slab, with imaginary modes and those under 50 cm⁻¹ raised to that, which understates the entropy of what is loosely bound.", "°C": [200, 300, 400], "forward": {"rev-vdW-DF2_zero_point_change_to_the_top_eV": -0.07, "rev-vdW-DF2_prefactor_over_the_top_at_300_°C_per_s": "9.5e+12", "log10_rate_constant_per_s": {"rev-vdW-DF2": [12.9, 13.0, 13.0], "r²SCAN+rVV10": [12.9, 12.9, 13.0], "optB88-vdW": [12.7, 12.8, 12.9], "RPBE": [13.0, 13.1, 13.1], "range": [0.3, 0.3, 0.2], "range_without_RPBE": [0.2, 0.2, 0.1]}}, "backward": {"rev-vdW-DF2_zero_point_change_to_the_top_eV": -0.04, "rev-vdW-DF2_prefactor_over_the_top_at_300_°C_per_s": "6.1e+12", "log10_rate_constant_per_s": {"rev-vdW-DF2": [8.2, 9.0, 9.6], "r²SCAN+rVV10": [7.7, 8.6, 9.3], "optB88-vdW": [8.0, 8.9, 9.5], "RPBE": [7.8, 8.7, 9.4], "range": [0.5, 0.4, 0.3], "range_without_RPBE": [0.5, 0.4, 0.3]}}}, "in_rev-vdW-DF2": {"apart": {"SiH2OH*": "Si to 6 Mo; H to 1 Mo (×2)", "H*": "H to 2 Mo", "SiHOH*": "Si to 6 Mo; H to 1 Mo"}, "along_the_path": {"before": {"eV_against_the_top_on_the_structures_mesh": -0.06, "parting_Si3–H4_Å": 1.7, "bonded": "Si to 6 Mo; H to 1 Mo (×2)"}, "top": {"eV_against_the_top_on_the_structures_mesh": 0.0, "parting_Si3–H4_Å": 2.0, "bonded": "Si to 6 Mo; H to 1 Mo (×2)"}, "after": {"eV_against_the_top_on_the_structures_mesh": -0.32, "parting_Si3–H4_Å": 3.37, "bonded": "Si to 6 Mo; H to 3 Mo; H to 1 Mo"}}, "at_the_top": {"bonds_to_the_slab_Å": {"Si3–Mo(s)": [2.56, 2.57, 2.61, 2.94, 3.18, 3.18], "H4–Mo(s)": [1.81], "H5–Mo(s)": [1.85]}, "own_bonds_Å": {"O1–H2": 0.97, "O1–Si3": 1.67, "Si3–H5": 1.71}, "bader_charge_e": -0.65, "bader_charges_e": {"O1": -1.38, "H2": 0.56, "Si3": 1.1, "H4": -0.38, "H5": -0.55}, "work_function_eV": {"clean": 4.45, "with_it": 4.64}, "d_band_centre_of_the_bonded_atoms_when_clean_eV": -0.2, "largest_move_of_a_slab_atom_Å": 0.11, "wavenumbers_cm-1": "485i 100 130 188 229 273 291 424 482 795 840 1076 1456 1578 3659", "structure_Å": "O1 0.00 0.00 2.34; H2 0.29 0.93 2.44; Si3 0.24 -0.62 0.81; H4 2.22 -0.84 0.79; H5 0.23 -2.20 1.46; Mo(s) -0.81 -0.25 -1.49; Mo(s) 1.21 -2.15 -1.50; Mo(s) 0.17 2.17 -0.71; Mo(s) 2.17 0.26 -0.64; Mo(s) -0.74 -2.91 0.05; Mo(s) -2.81 -1.03 0.02"}}, "run_times": ["a search for a fragment's poses with the learned potential PET-MAD (71 atoms): 152 s on 16 vCPUs (AMD EPYC).", "a search for a step's saddles with the learned potential PET-MAD (71 atoms): 592 s on 16 vCPUs (Intel Xeon).", "rev-vdW-DF2 search for a saddle and its ends in our DFT code, with the learned potential PET-MAD choosing the steps (71 atoms): 600 s on 16 vCPUs (AMD EPYC).", "rev-vdW-DF2 relaxation of a slab in our DFT code (66 atoms): 29 s on 16 vCPUs (AMD EPYC).", "rev-vdW-DF2 single point on a slab in our DFT code, with a search for lower electronic states, 3 runs (66 to 71 atoms): 16 to 943 s each on 16 vCPUs (AMD EPYC, Intel Xeon).", "r²SCAN+rVV10 single point on a slab in our DFT code, with a search for lower electronic states, 2 runs (66 to 71 atoms): 117 to 431 s each on 16 vCPUs (AMD EPYC, Intel Xeon).", "optB88-vdW single point on a slab in our DFT code, with a search for lower electronic states, 2 runs (66 to 71 atoms): 36 to 267 s each on 16 vCPUs (AMD EPYC, Intel Xeon).", "RPBE single point on a slab in our DFT code, with a search for lower electronic states, 2 runs (66 to 71 atoms): 34 to 129 s each on 16 vCPUs (AMD EPYC, Intel Xeon).", "searches for saddles and their ends with a learned potential, and not DFT (71 atoms): 17 s on one shared H100.", "rev-vdW-DF2 force constants of an adsorbate by finite differences in our DFT code (71 atoms): 661 s on 16 vCPUs (Intel Xeon)."]}